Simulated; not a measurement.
{"formula": "Ca2RhZn", "space_group": "P2_1/m", "property": "relaxed structure and formation energy", "method": {"name": "r²SCAN", "program": "dft", "known_error": "On alloys and other crystals with few anions or none in our tests, it missed measured formation enthalpies by 0.05 eV per atom and volumes by 1.5% on average. Its competing phases and elements may have used any of our builds. Put on one zero, their energies agreed within 0.13 meV per atom in nine of ten, but about one magnetic run in fifty ended in another state."}, "notes": ["A learned potential took the relaxation's first steps, and DFT finished it. No distortion of lower symmetry was looked for, except any that an order of spins or orbitals brings, so the crystal may be unstable against one.", "The hull is built from a list of measured and predicted phases of these elements, in the same method. Most of those were relaxed by a learned potential and then loosely by DFT, which in a few left the potential's cell as it was.", "In our tests the cohesive energies of 22 transition metals missed by 0.4 eV per atom on average, and a compound carries its elements' errors in proportion.", "The states at the Fermi level are averaged over about 0.1 eV.", "A label such as Ca1 counts that element's sites, in the structure's order.", "The formation energy is relative to fcc Ca, fcc Rh and hcp Zn."], "structure": {"cell": {"a": 5.877, "b": 4.175, "c": 8.292, "beta": 109.82}, "sites": [["Ca", "2e", 0.1924, 0.25, 0.4204], ["Ca", "2e", 0.7281, 0.25, 0.9377], ["Rh", "2e", 0.1675, 0.25, 0.7791], ["Zn", "2e", 0.6465, 0.25, 0.2812]], "relaxed_in": "r²SCAN", "before_relaxation": {"source": "a calculated one from the Alexandria database", "space_group": "P2_1/m", "cell": {"a": 5.897, "b": 4.249, "c": 8.248, "beta": 110.42}, "sites": [["Ca", "2e", 0.1924, 0.25, 0.4208], ["Ca", "2e", 0.7298, 0.25, 0.9366], ["Rh", "2e", 0.1647, 0.25, 0.7806], ["Zn", "2e", 0.6424, 0.25, 0.2809]]}}, "values": {"formation_energy_eV_per_atom": -0.418, "energy_above_hull_meV_per_atom": 0, "cohesive_energy_eV_per_atom": 3.19, "band_gap_eV": 0.0, "states_at_fermi_level_per_eV_per_atom": 0.36, "unenhanced_sommerfeld_coefficient_mJ_per_K2_per_mol_of_atoms": 0.85, "density_g_per_cm3": 4.31, "volume_Å3_per_atom": 23.92, "magnetic_order": "none", "dimensions_of_bonding": 3, "is_polar": false, "nearest_neighbours_Å": {"Rh–Zn": 2.48, "Ca–Zn": 3.02}, "neighbours": {"Ca1": "4 Zn (1 at 3.02, 2 at 3.13 and 1 at 3.25 Å), 3 Rh at 3.03 Å and 4 Ca (2 at 3.64 and 2 at 3.79 Å)", "Ca2": "3 Zn (1 at 3.04 and 2 at 3.13 Å), 4 Rh (2 at 3.04, 1 at 3.11 and 1 at 3.27 Å) and 6 Ca (2 at 3.66, 2 at 3.79 and 2 at 3.81 Å)", "Rh": "2 Zn at 2.48 Å (114° apart) and 7 Ca at 3.03 to 3.27 Å", "Zn": "2 Rh at 2.48 Å (114° apart) and 7 Ca at 3.02 to 3.25 Å"}, "lowest_mixture_of_other_formulas": [{"formula": "Ca3Rh2Zn2", "space_group": "Pbcm", "share_of_atoms": 0.583, "formation_energy_eV_per_atom": -0.463, "structure_is_from": "Alexandria"}, {"formula": "Ca3RhZn2", "space_group": "Pnma", "share_of_atoms": 0.25, "formation_energy_eV_per_atom": -0.379, "structure_is_from": "Alexandria"}, {"formula": "Ca3Rh", "space_group": "Pnma", "share_of_atoms": 0.167, "formation_energy_eV_per_atom": -0.305, "structure_is_by_analogy": true}], "energy_above_that_mixture_meV_per_atom": -3}, "notes_on_the_results": {"notes": ["Learned potentials relaxed some other structures of this formula and put them higher, and DFT didn't calculate them. The nearest is in space group Fm-3m, and is estimated to lie about 145 meV per atom higher.", "The relaxed crystal is itself among the listed phases, one from Alexandria.", "No lower state came from starting with parallel spins."]}, "run_times": {"relaxation_and_ground_state": ["The learned potential PET-MAD, first guess at the structure, which DFT may not use (8 atoms): 10 s on 4 vCPUs (AMD EPYC).", "r²SCAN single point, 5 runs (8 atoms): from 11 s (180 k-points, light settings) to 42 s (480 k-points) on 4 vCPUs, summing to 1.9 min.", "r²SCAN relaxation (8 atoms, 240 k-points, 5 steps): 11 s on 16 vCPUs (AMD EPYC).", "r²SCAN single point with band energies (8 atoms, 240 k-points, bands at 327 k-points): 12 s on 16 vCPUs (AMD EPYC).", "Together these used 15 vCPU-minutes."]}}